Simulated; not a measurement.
{"formula": "C6H10N8O12Sr", "space_group": "C2/c", "property": "refractive index and optical absorption", "method": {"name": "r²SCAN+rVV10 by independent particles, moved to HSE06's gap, without excitons, local fields, phonons or spin–orbit coupling", "program": "dft", "known_error": "In our tests on 54 crystals with direct gaps over 1.2 eV, it missed the refractive index measured below the gap by 3% on average, while Abbe numbers were about a quarter too high, and absorption near the edge was often only half the measured."}, "notes": ["Local fields would lower the index and the absorption most for light polarised perpendicular to its layers. In our tests on four layered semiconductors, that index less the one within the layers was 0.2 to 0.6 too high, so a large birefringence may be half the real one, and a small one many times too small or of the wrong sign.", "The onsets share the error of HSE06's gap. In our tests on 150 semiconductors to which it gave 1 to 4 eV, HSE06 missed the measured gap by 0.3 eV on average, and was up to about 1 eV too narrow in ionic ones.", "Coordinates of k are in the reciprocal axes of the conventional cell.", "The remaining notes are on the crystal's structure and ground state.", "The gap in r²SCAN+rVV10 is typically 20 to 30% too narrow, by our tests."], "values": {"refractive_index_at_long_wavelengths": 1.86, "electronic_permittivity": 3.47, "refractive_index_at_589_nm": 2.0, "refractive_index_at_589_nm_by_polarisation": {"along b": 1.59, "at 42° from c": 1.99, "at 21° from a": 2.33}, "birefringence_at_long_wavelengths": 0.537, "birefringence_at_589_nm": 0.735, "abbe_number": 6.6, "onset_of_direct_absorption_at_1_per_μm_eV": 3.03, "onset_above_band_gap_eV": 0.05, "onset_of_direct_absorption_at_10_per_μm_eV": 3.15, "direct_absorption_at_589_nm_per_μm": 0, "efficiency_of_an_ideal_solar_cell_0.5_μm_thick_by_direct_absorption_percent": 4.1}, "structure": {"cell": {"a": 16.761, "b": 6.14, "c": 14.972, "beta": 111.25}, "sites": [["Sr", "4e", 0, 0.1648, 0.25], ["C", "8f", 0.2034, 0.0231, 0.4473], ["C", "8f", 0.2034, 0.4345, 0.105], ["C", "8f", 0.22, 0.0356, 0.8166], ["O", "8f", 0.0385, 0.1692, 0.6635], ["O", "8f", 0.0652, 0.3303, 0.0297], ["O", "8f", 0.0805, 0.4773, 0.8387], ["O", "8f", 0.0868, 0.1356, 0.4791], ["O", "8f", 0.1174, 0.3382, 0.1856], ["O", "8f", 0.2033, 0.0544, 0.5985], ["N", "8f", 0.1234, 0.3647, 0.1058], ["N", "8f", 0.1602, 0.0225, 0.3518], ["N", "8f", 0.1619, 0.074, 0.5121], ["N", "8f", 0.2142, 0.4709, 0.0216], ["H", "8f", -0.0067, 0.2799, 0.6506], ["H", "8f", 0.047, 0.1507, 0.6033], ["H", "8f", 0.1038, 0.4096, 0.795], ["H", "8f", 0.1277, 0.4786, 0.9016], ["H", "8f", 0.207, 0.0558, 0.7412]], "relaxed_in": "r²SCAN+rVV10", "starting_structure": "a measured one from the Crystallography Open Database"}, "ground_state": {"method": "r²SCAN+rVV10", "program": "dft", "energy_above_hull_meV_per_atom": 471, "magnetic_order": "none"}, "notes_on_the_results": {"notes": ["Every transition is moved up by 0.76 eV, which makes the least direct gap 3.02 eV, as in HSE06. The band gap in HSE06 is 2.98 eV, and without phonons nothing is absorbed between the two.", "The transition across r²SCAN+rVV10's least direct gap, at the zone-boundary point k = (1, 0, 0), is forbidden or nearly so: its Kane energy 2|p|²/m is under 0.01 eV. The first transition at that point whose mean Kane energy is 1 eV or more lies 0.48 eV higher.", "Some polarisation reaches 1 per μm at 3.02 eV, and at 3.48 eV all of them do, a spread of 0.45 eV. The first polarisation lies at 18° from a and the last at 45° from c, 85° apart.", "Up to 10 eV, the mean ε₂, smoothed by 0.1 eV, has 6 peaks, of which the lowest in energy and the most prominent are 6.2 at 3.6 eV, 2.1 at 4.4 eV, 2.8 at 5.3 eV and 2.2 at 9.1 eV.", "Sunlight (AM1.5G) offers 2.0 mA/cm² above the band gap of 2.98 eV, of which a film 500 nm thick on a mirror, with no reflection at its front, absorbs 1.7. With only the radiative loss of a perfect absorber with that gap, a film's efficiency would be 4.1%.", "The remaining notes are on the crystal's structure and ground state.", "Its volume ends 6% smaller than in the measured structure from which it began. The calculation leaves out thermal and zero-point expansion."]}, "run_times": {"this_property": ["HSE06 single point with band energies (74 atoms, 25 k-points, bands at 5 k-points): 49 s on 32 vCPUs (AMD EPYC).", "r²SCAN+rVV10 single point with independent-particle optics (74 atoms, 30 k-points, 342 bands, k·p interpolation between the k-points): 65 s on 16 vCPUs (AMD EPYC).", "r²SCAN+rVV10 single point with independent-particle optics (74 atoms, 30 k-points, 1 k-point for the optics, 105 empty bands): 48 s on 16 vCPUs (AMD EPYC).", "Together these used 56 vCPU-minutes."]}}